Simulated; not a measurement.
{"formula": "YMn4Si2", "space_group": "Cmmm", "property": "Bader charges", "method": {"name": "r²SCAN, with Bader's analysis of the density", "program": "our DFT code", "known_error": "In our tests on over 100 crystals, our DFT code's and VASP's mean charges of an element differed by 0.01 e in the median, and by about 0.3 e at most, in perchlorates, where our DFT code's match a calculation with all the electrons."}, "notes": ["Sites are numbered by element in the order of the structure's list, and are given only where an element's atoms differ by 0.05 e or more.", "A Bader charge is not an oxidation state: in a salt it's usually smaller, and in an alloy it also counts how the atoms share the space.", "Our own script averages the atoms' charges, and gives any maximum of the density on a bond between two like atoms of a non-metal or metalloid to those atoms.", "Electrons between the atoms, as in an electride, count as an atom's unless the density has a maximum there.", "The remaining notes are on the crystal's structure and ground state.", "r²SCAN can give a metal moments that are too large, or that the real one lacks, and can choose the wrong order.", "r²SCAN's large moments on Mn made several metals' volumes over 5% too large in our tests."], "values": {"mean_charges_e": {"Y": 1.68, "Mn": 0.11, "Si": -1.05}, "charges_of_unlike_sites_e": {"Mn1": 0.16, "Mn2": 0.05}, "mean_basin_volumes_Å3": {"Y": 14.9, "Mn": 13.7, "Si": 19.6}}, "structure": {"cell": {"a": 3.895, "b": 14.029, "c": 3.99}, "sites": [["Y", "2a", 0, 0, 0], ["Mn", "4i", 0, 0.3134, 0], ["Mn", "4j", 0, 0.1883, 0.5], ["Si", "4j", 0, 0.4143, 0.5]], "relaxed_in": "r²SCAN", "starting_structure": "a calculated one, made by putting other elements into a structure from the Materials Project or the Crystallography Open Database and relaxing it with the learned potential PET-OMat"}, "ground_state": {"method": "r²SCAN", "program": "our DFT code", "energy_above_hull_meV_per_atom": 52, "magnetic_order": "antiferromagnetic"}, "notes_on_the_results": {"notes": ["The remaining notes are on the crystal's structure and ground state.", "The crystal lies 52 meV per atom above another structure of this formula, one built by analogy with a form of YRe₄Si₂, in space group P4_2/mnm."]}, "run_times": {"this_property": ["Our DFT code, r²SCAN single point with Bader charges (14 atoms, 486 k-points, spin-polarised): 40 s on 16 vCPUs (AMD EPYC)."]}}